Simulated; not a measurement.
{"formula": "MnScInF6", "space_group": "P312", "property": "refractive index and optical absorption", "method": {"name": "r²SCAN+U by independent particles, moved to HSE06's gap, without excitons, local fields, phonons or spin–orbit coupling", "program": "dft", "known_error": "We have no test on magnets, and in our tests on 54 other crystals with direct gaps over 1.2 eV, it missed the refractive index measured below the gap by 3% on average."}, "notes": ["In a magnet one shift for all transitions is crude, and those within an ion's own shell, which colour many such crystals, are missing.", "Spin–orbit coupling, which is left out, may change the gap and this spectrum.", "The onsets share the error of HSE06's gap. We have no test on such salts of divalent manganese, and in our tests on ten ionic halides without moments, to which it gave 4 to 6 eV, HSE06 was 1.1 to 2.6 eV narrower than the measured band gap.", "Coordinates of k are in the reciprocal axes of the conventional cell.", "The remaining notes are on the crystal's structure and ground state.", "In our tests on five chlorides and bromides, the gap in r²SCAN with a U was up to 1.5 eV too narrow. We have tested no fluoride, whose gap may be several eV too narrow.", "r²SCAN+U can choose the wrong magnetic order, or give one to a crystal that really has none."], "caution": "The crystal's structure or ground state is in some doubt; see the notes after the results.", "structure": {"cell": {"a": 5.631, "c": 5.71}, "sites": [["Mn", "1a", 0, 0, 0], ["Sc", "1c", "1/3", "2/3", 0], ["In", "1f", "2/3", "1/3", 0.5], ["F", "6l", 0.0556, 0.3468, 0.1943]], "relaxed_in": "r²SCAN+U (U = 1.7 eV on Mn)", "starting_structure": "a calculated one from the Alexandria database"}, "values": {"refractive_index_at_long_wavelengths": 1.6, "electronic_permittivity": 2.56, "refractive_index_at_589_nm": 1.63, "refractive_index_at_589_nm_by_polarisation": {"across c": 1.63, "along c": 1.62}, "birefringence_at_long_wavelengths": 0.012, "birefringence_at_589_nm": 0.012, "abbe_number": 27, "onset_of_direct_absorption_at_1_per_μm_eV": 5.14, "onset_above_band_gap_eV": 0.36, "onset_of_direct_absorption_at_10_per_μm_eV": 5.19, "direct_absorption_at_589_nm_per_μm": 0, "efficiency_of_an_ideal_solar_cell_0.5_μm_thick_by_direct_absorption_percent": 0.0}, "ground_state": {"method": "r²SCAN+U", "program": "dft", "energy_above_hull_meV_per_atom": 69, "magnetic_order": "ferromagnetic", "kind_of_order_is_decided_in_this_method": false}, "notes_on_the_results": {"notes": ["Every transition is moved up by 0.80 eV, which makes the least direct gap 5.14 eV, as in HSE06. The band gap in HSE06 is 4.78 eV, and without phonons nothing is absorbed between the two.", "The transition across r²SCAN+U's least direct gap, at a point near k = (0.58, −0.16, 0.15), is allowed: its Kane energy 2|p|²/m is 1.30 eV, as a mean over polarisations (1.9 across c and 0.05 along c).", "Up to 12 eV, the mean ε₂, smoothed, has 6 peaks, of which the lowest in energy and the most prominent are 3.3 at 5.8 eV, 3.0 at 6.9 eV, 2.9 at 9.3 eV and 2.5 at 11.4 eV.", "The remaining notes are on the crystal's structure and ground state.", "The magnetic order is undecided, since the lowest states are too close to rank with confidence.", "The gap depends on the order: in r²SCAN+U and on the same k-points, another state, with opposed spins and no net moment, has a gap that is 0.26 eV wider."]}, "run_times": {"this_property": ["HSE06 single point with band energies (9 atoms, 4×4×4 k-mesh, bands at 3 k-points, spin-polarised): 40 s on 16 vCPUs (AMD EPYC).", "r²SCAN+U single point with independent-particle optics, 2 runs (9 atoms, 392 k-points, spin-polarised): 67 s (1 k-point for the optics, 28 empty bands) and 12 min (42 empty bands) on 4 vCPUs (AMD EPYC).", "Together these used 63 vCPU-minutes."]}}